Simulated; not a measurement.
{"formula": "GaSn3", "space_group": "Cmcm", "property": "relaxed structure and formation energy", "method": {"name": "r²SCAN", "program": "dft", "known_error": "On alloys and other crystals with few anions or none in our tests, it missed measured formation enthalpies by 0.05 eV per atom and volumes by 1.5% on average. Its competing phases and elements may have used any of our builds. Put on one zero, their energies agreed within 0.13 meV per atom in nine of ten, but about one magnetic run in fifty ended in another state."}, "notes": ["DFT took every step of the relaxation. No distortion of lower symmetry was looked for, except any that an order of spins or orbitals brings, so the crystal may be unstable against one.", "The values with spin–orbit coupling rest on a further run, with no atom moved. All the others leave it out.", "The hull is built from a list of measured and predicted phases of these elements, in the same method. Most of those were relaxed by a learned potential and then loosely by DFT, which in a few left the potential's cell as it was.", "The states at the Fermi level are averaged over about 0.1 eV.", "A label such as Sn1 counts that element's sites, in the structure's order.", "The formation energy is relative to α-Ga and grey Sn.", "r²SCAN puts grey tin, the reference for Sn, about 0.1 eV per atom too far below white tin, the metal (against the real difference in Mehl et al., arXiv:2010.07168). So a metal's formation energy can be about 0.1 eV too high for each Sn atom, as our fit to measured intermetallics also finds, with a wide scatter. That changes its energy above the hull only where elemental Sn is a competing phase."], "caution": "Some of these results are doubtful; see the notes after them.", "structure": {"cell": {"a": 8.12, "b": 12.221, "c": 4.276}, "sites": [["Ga", "4c", 0, 0.0702, 0.25], ["Sn", "4c", 0, 0.6392, 0.25], ["Sn", "8g", 0.22, 0.8518, 0.25]], "relaxed_in": "r²SCAN", "before_relaxation": {"source": "a calculated one from the Alexandria database", "space_group": "Cmcm", "cell": {"a": 9.648, "b": 9.67, "c": 4.408}, "sites": [["Ga", "4c", 0, 0.1182, 0.25], ["Sn", "4c", 0, 0.6331, 0.25], ["Sn", "8g", 0.2395, 0.8766, 0.25]]}}, "values": {"formation_energy_eV_per_atom": 0.203, "energy_above_hull_meV_per_atom": 203, "cohesive_energy_eV_per_atom": 2.95, "band_gap_eV": 0.0, "states_at_fermi_level_per_eV_per_atom": 0.41, "unenhanced_sommerfeld_coefficient_mJ_per_K2_per_mol_of_atoms": 0.97, "density_g_per_cm3": 6.67, "volume_Å3_per_atom": 26.52, "magnetic_order": "none", "formation_energy_with_spin_orbit_eV_per_atom": 0.207, "band_gap_with_spin_orbit_eV": 0.0, "states_at_fermi_level_with_spin_orbit_per_eV_per_atom": 0.41, "dimensions_of_bonding": 3, "is_polar": false, "nearest_neighbours_Å": {"Ga–Ga": 2.74, "Ga–Sn": 2.94, "Sn–Sn": 3.12}, "neighbours": {"Ga": "2 Ga at 2.74 Å and 6 Sn (4 at 2.94 and 2 at 3.21 Å)", "Sn1": "6 Sn (4 at 3.12 and 2 at 3.15 Å)", "Sn2": "3 Ga (2 at 2.94 and 1 at 3.21 Å) and 5 Sn (2 at 3.12, 1 at 3.15 and 2 at 3.32 Å)"}, "lowest_mixture_of_other_formulas": [{"formula": "Sn", "share_of_atoms": 0.75}, {"formula": "Ga", "share_of_atoms": 0.25}], "energy_above_that_mixture_meV_per_atom": 203, "lower_form_from_a_second_start": {"space_group": "Cmcm", "cell": {"a": 8.195, "b": 12.232, "c": 4.109}, "sites": [["Ga", "4c", 0, 0.0811, 0.25], ["Sn", "4c", 0, 0.7435, 0.25], ["Sn", "8g", 0.2925, 0.9059, 0.25]]}}, "notes_on_the_results": {"notes": ["The crystal's relaxation moved far from the starting structure.", "Started from a learned potential's guess instead, DFT relaxes the crystal into another form, with space group Cmcm and 25.74 Å³ per atom, which is 15 meV per atom lower, and which the energy above the hull doesn't count.", "Neighbours in that form: Ga has 2 Ga at 2.86 Å and 8 Sn (2 at 2.97, 4 at 3.16 and 2 at 3.22 Å). Sn1 has 2 Ga at 2.97 Å and 6 Sn (2 at 3.11 and 4 at 3.23 Å). Sn2 has 6 Sn at 3.09 to 3.40 Å and 3 Ga (2 at 3.16 and 1 at 3.22 Å).", "The other values and the later notes are of the crystal, and not of that form.", "Another structure of this formula, one from the Materials Project in space group I4/mmm, lies 32 meV per atom above the crystal.", "No moments survive from a start with parallel spins."]}, "run_times": {"relaxation_and_ground_state": ["The learned potential PET-MAD, first guess at the structure, which DFT may not use (8 atoms): 14 s on 4 vCPUs (AMD EPYC).", "r²SCAN single point, 7 runs (8 atoms): from 10 s (144 k-points, light settings) to 24 s (384 k-points) on 4 vCPUs, summing to 98 s.", "r²SCAN relaxation, 5 runs (8 atoms): from 11 s (225 k-points, 7 steps) to 32 s (192 k-points, 19 steps) on 16 vCPUs (AMD EPYC), summing to 87 s.", "r²SCAN relaxation, 3 runs (8 atoms): from 10 s (72 k-points, 2 steps) to 44 s (72 k-points, 16 steps) on 4 vCPUs, summing to 72 s.", "r²SCAN single point with band energies (8 atoms, 224 k-points, bands at 168 k-points): 8 s on 16 vCPUs (AMD EPYC).", "r²SCAN single point with density of states (8 atoms, 96 k-points, 768-point k-mesh for the density of states): 30 s on 4 vCPUs (AMD EPYC).", "r²SCAN+SOC single point with density of states (8 atoms, 96 k-points, 768-point k-mesh for the density of states): 23 s on 16 vCPUs (AMD EPYC).", "Together these used 46 vCPU-minutes."]}}